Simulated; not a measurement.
{"formula": "SrHI3O9", "space_group": "P2_1/c", "property": "an insulator's gap by GW with its levels iterated, and r²SCAN's screening held", "method": {"name": "evGW₀, starting from the crystal as relaxed in r²SCAN", "program": "VASP 6.6.1; our DFT code", "as_run": ["evGW₀, by VASP on top of our DFT code's G₀W₀, on the structure that r²SCAN relaxed in our DFT code, without spin–orbit coupling or phonons. The levels in G are iterated, while the orbitals and the screening stay r²SCAN's."], "by_quantity": ["band gap, least direct gap: evGW₀"], "in_general": "The quasiparticle levels are put back into the Green's function until they reproduce themselves, while the orbitals and the screening stay r²SCAN's. That suits s and p semiconductors, and fails where r²SCAN's bands are poor. Spin–orbit coupling and phonons are left out. On nine simple solids it missed measured gaps, with phonons' effect removed, by 0.1 eV on average and 0.4 at worst. Our DFT code calculates the first step and VASP the further cycles. Our own scripts extrapolate the first step in plane waves and k-points, add the cycles' change, and interpolate onto denser bands."}, "notes": ["evGW₀, by VASP on top of our DFT code's G₀W₀, on the structure that r²SCAN relaxed in our DFT code, without spin–orbit coupling or phonons. The levels in G are iterated, while the orbitals and the screening stay r²SCAN's.", "Convergence: the first step is our DFT code's, extrapolated in its k-mesh and basis, with a remainder that is fitted to higher cutoffs in small cells. What the cycles add to it is VASP's, on 2 k-points with the screening cut off at 100 eV. The numerical error is about ±0.15 eV, its largest part from interpolating between the mesh's k-points."], "structure": {"cell": {"a": 7.085, "b": 16.1, "c": 7.385, "beta": 93.13}, "sites": [["Sr", "4e", 0.2401, 0.0437, 0.376], ["H", "4e", 0.0545, 0.63, 0.8138], ["I", "4e", 0.1515, 0.2307, 0.0324], ["I", "4e", 0.2667, 0.5256, 0.3772], ["I", "4e", 0.3814, 0.6859, 0.8641], ["O", "4e", 0.1147, 0.5144, 0.1736], ["O", "4e", 0.1401, 0.1849, 0.259], ["O", "4e", 0.1528, 0.1628, 0.6152], ["O", "4e", 0.1764, 0.0547, 0.0191], ["O", "4e", 0.1785, 0.6114, 0.769], ["O", "4e", 0.2198, 0.7455, 0.4695], ["O", "4e", 0.4094, 0.2213, 0.0129], ["O", "4e", 0.4459, 0.615, 0.0454], ["O", "4e", 0.478, 0.0245, 0.8011]], "relaxed_in": "r²SCAN", "starting_structure": "a calculated one from the Open Quantum Materials Database"}, "values": {"band_gap_by_evGW₀_in_eV": 5.61, "least_direct_gap_by_evGW₀_in_eV": 5.61}, "notes_on_the_results": {"notes": ["Band gap by evGW₀: 5.61 eV, direct, at the zone-boundary point k = (0.5, 0, 0). Other k-points, in another valley or along a flat band, lie so near an edge in energy that whether the gap is direct is too close to tell. Taken at face value, the valence band is 0.03 eV lower at a point near k = (0.33, 0.5, 0.17) than at the zone-boundary point k = (0.5, 0, 0). Here k is in the reciprocal axes of the conventional cell.", "Between the two edge states r²SCAN gives a gap of 3.70 eV, one step of GW from it gives 5.35 and evGW₀ gives 5.61.", "One step keeps only the share Z of the correction, 0.77 at the top and 0.82 at the bottom, and iterating the levels restores part of the rest.", "Spin–orbit coupling narrows r²SCAN's gap by 0.05 eV, which isn't included."], "on_the_method": {"caveats": ["The numerical error is about ±0.15 eV, its largest part from interpolating between the mesh's k-points."], "uncertainty_of_the_calculation": {"band gap": "0.15 eV"}}}, "run_times": {"this_calculation": ["Our DFT code, G₀W₀@r²SCAN quasiparticle energies with their ground state, 4 runs (56 atoms): from 38 s (4 k-points, 2,142 bands, 100 eV screening cutoff) to 14 min (2 k-points, 8,239 bands, 260 eV screening cutoff) on 60 vCPUs (AMD EPYC), summing to 19 min.", "Our DFT code, G₀W₀@r²SCAN quasiparticle energies with their ground state, 2 runs (56 atoms, 2 k-points): 35 s (2,142 bands, 100 eV screening cutoff) and 1.9 min (2,287 bands, 105 eV screening cutoff) on 16 vCPUs.", "Our DFT code, r²SCAN single point with band energies (56 atoms, 12 k-points, bands at 3 k-points): 15 s on 16 vCPUs (Intel Xeon).", "Our DFT code, r²SCAN+SOC single point with band energies (56 atoms, 12 k-points, with a search for the band edges over many further k-points): 2.8 min on 16 vCPUs (Intel Xeon)."]}}